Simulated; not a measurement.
{"material": "amorphous Sc₀.₈Ga₀.₂O₁.₅ on InAlAs₂", "family": "amorphous insulators on silicon, germanium and other cubic channels", "design": {"channel": "InAlAs2", "host": "Sc", "guest": "Ga", "share": 0.2, "nitrogen": 0}, "what": "band alignment of amorphous Sc₀.₈Ga₀.₂O₁.₅ and InAlAs₂(001), as the mean of 10 stacks", "method": "A stack is periodic, with two abrupt interfaces on InAlAs₂(001), and has no native oxide, interlayer or hydrogen. No fixed charge is added. Both of the channel's faces end in Al and In. The insulator has just enough extra anions to take the electrons of the faces' cut bonds. The channel is an unstrained, ordered cell of eight atoms, and not a random alloy. The insulator was melted and quenched between the faces by the learned potential PET-MAD, with every mass set to 25 u, under restraints that keep the channel whole, its back bonds free of anions, the anions apart and the film unpolarised. Then r²SCAN relaxed it for up to about eight steps at one k-point, with the channel's inner planes held, and lined up the two sides by the potentials at their atoms. The insulator's edges are medians over 6 cells of the glass alone, which PET-MAD quenched and r²SCAN relaxed. They are from PBE0 with 1/ε∞ of exact exchange, in one snapshot of PET-MAD's zero-point and 300 K vibrations. The channel's edges are HSE06's at r²SCAN's lattice, with the valence edge raised as spin–orbit coupling raises r²SCAN's. The code is our DFT code, but for the channel's lattice and spin–orbit shift and the glass's ε∞, which are VASP's. VASP is version 6.6.1, in our patched build r9 for the channel, and our patched build r10 for the permittivity. Stacks and cells of the glass are tested by their structures, with limits of our own, and those that fail are left out of the means. A stack fails if no chain of bonds leads through its insulator, if it holds a molecule of N₂, or if it partly crystallised. A cell of the glass fails for either of the last two reasons, and also counts as partly crystallised if neighbouring cations' bond-order vectors q₆ overlap by over 0.5 on average. One with a bond between two anions is also run in r²SCAN on 2×2×2 k-points, and fails unless it has a gap of at least 0.5 eV there. Any that fail several tests are counted under only one. The method's own check against measurements was made without these tests. PET-MAD gives forces in two ways, as the gradient of its energy and by a quicker direct prediction, which needn't agree with it. The glass alone was quenched with the gradient. The stacks, and the glasses in the method's own check against measurements, were quenched with the direct forces. On average, the middles of the stacks' films are 92% as dense as the glass. The optical permittivity is from r²SCAN in VASP.", "check_against_measurements": {"summary": "This method failed its check, against internal photoemission from one group on 12 channels and photoemission from seven groups on silicon. Between channels, a change in the insulator's conduction edge over the channel's valence edge was 0.68 eV off (root mean square), where 0.5 was allowed and predicting no change gives 0.70. A change of insulator was 0.69 eV off for electrons, against 0.64, and 0.87 for holes, against 0.92. Without silica, both were about twice as far off as predicting no change. Against internal photoemission, the conduction edges of insulators other than silica lay 0.5 eV too low on silicon, on average, and 0.5 eV too high on germanium. Barriers for holes were 0.7 eV too high on average, and Al₂O₃'s and HfO₂'s on silicon 0.9 to 2.3 eV too high. Nine of the alloy channels weren't compared, SiGe among them. The channel's gap, which the barrier for electrons subtracts, is unchecked, as are the density, the permittivity and the bonds.", "properties": {}}, "caveats": ["The potential feels no long-range field, and it sets where the ions near the interface end up, and so the interface's dipole. Melting eight pairs again in r²SCAN moved their mean barriers by up to 0.7 eV, and the standard errors leave that out.", "A stack has a gap if r²SCAN gives it over 0.3 eV at its one k-point. The others are averaged in, and the mean is unsound if they are the majority.", "By our own rule, a cell is partly crystallised if its cations' strongest Bragg peak is over half a perfect crystal's. Glassy ones have 0.15 to 0.4 of it, and some lie between.", "The hybrid's gaps of these glasses can miss those of real films by about 2 eV either way. Silica's is 9.9 eV against a measured 8.9 (Afanas'ev and Stesmans, 2000)."], "percent_of_stacks_with_a_gap": 100.0, "channel_gap_ev": 1.361, "values": {"electron_barrier_ev": 1.502, "hole_barrier_ev": 2.789, "insulator_gap_ev": 5.652, "density_g_cm3": 3.927, "optical_permittivity": 4.002}, "standard_errors_of_sampling": {"electron_barrier_ev": 0.115, "hole_barrier_ev": 0.076, "insulator_gap_ev": 0.098, "density_g_cm3": 0.046, "optical_permittivity": 0.04}, "standard_deviation_between_stacks_ev": 0.199, "with_the_glass_edges_from": {"r2scan": {"electron_barrier_ev": 0.943, "hole_barrier_ev": 1.853}, "hse06": {"electron_barrier_ev": 1.353, "hole_barrier_ev": 2.546}, "dielectric_dependent_pbe0_at_rest": {"electron_barrier_ev": 1.699, "hole_barrier_ev": 2.973}}, "tests_of_the_structures": {"stacks": {"calculated": 10, "passed": 10}, "cells_of_the_glass": {"calculated": 6, "passed": 6}}, "definitions": "The barrier for holes is the channel's valence edge less the insulator's, and that for electrons is the insulator's conduction edge less the channel's. By our own rule, the glass's valence edge passes over one filled level for every 20 anions, which in oxides usually puts it 0.2 to 0.7 eV under the highest, and with nitrogen can put it further. Its conduction edge passes over up to as many empty levels that are spread over fewer than ten atoms.", "run_times": ["r²SCAN and HSE06 on the channel's crystal in our DFT code (8 atoms): 322 s on 16 vCPUs (Intel Xeon).", "melt and quench of the insulator on the channel with PET-MAD, 10 runs (250 atoms): 617 to 1,292 s each on 16 vCPUs (AMD EPYC, Intel Xeon).", "r²SCAN relaxation of the stack in our DFT code, 10 runs (250 atoms): 325 to 581 s each on 16 vCPUs (AMD EPYC, Intel Xeon).", "melt, quench and vibrations of the glass with PET-MAD, on its energy's gradient, 6 runs (110 atoms): 4,109 to 4,244 s each on 4 vCPUs (AMD EPYC).", "r²SCAN relaxation of the glass in our DFT code, 6 runs (110 atoms): 87 to 909 s each on 16 vCPUs (AMD EPYC, Intel Xeon).", "levels of the glass in our DFT code, once with HSE06 and twice with dielectric-dependent PBE0, 6 runs (110 atoms): 271 to 632 s each on 16 vCPUs (AMD EPYC)."]}